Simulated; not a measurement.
{"formula": "La2SiAt2", "space_group": "P-3m1", "property": "refractive index and optical absorption", "method": {"name": "r²SCAN+rVV10 by independent particles, moved to HSE06's gap, without excitons, local fields, phonons or spin–orbit coupling", "program": "dft", "known_error": "In our test on PbTe, whose gap spin–orbit coupling nearly closes, this method falsely made it a solar cell of 28% efficiency."}, "notes": ["Local fields would lower the index and the absorption most for light polarised perpendicular to its layers. In our tests on four layered semiconductors, that index less the one within the layers was 0.2 to 0.6 too high, so a large birefringence may be half the real one, and a small one many times too small or of the wrong sign. If p, d or f levels of At form a band edge, spin–orbit coupling mixes them, which can brighten a weak or forbidden transition, though not one that parity forbids, and can shrink the spread between polarisations. r²SCAN+rVV10 misplaces the f levels of La, so the transitions from or to them are unreliable.", "The onsets share the error of HSE06's gap. We have no test against measurement on compounds of Po or At, and in our tests on 56 of Tl, Pb or Bi, HSE06 without spin–orbit coupling missed the measured gap by 0.5 eV on average, and was usually too wide.", "The remaining notes are on the crystal's structure and ground state.", "Nearly all the compounds of At from which the hull is built are copies of like elements' compounds, so a missing competing phase is likelier than usual.", "Spin–orbit coupling, left out unless a result names it, is strong in At. In our r²SCAN tests it raised four astatides' formation energies by 0.2 eV per At atom, lowered KAtF₄'s by as much, and narrowed the astatides' gaps by up to 0.9 eV.", "The ground state's two gaps alone don't show whether spin–orbit coupling has inverted the bands.", "With spin–orbit coupling a gap in r²SCAN+rVV10 is usually too narrow, unless the bands are inverted, so it needn't be nearer the real one than the gap without."], "caution": "Some of these results are doubtful; see the notes after them.", "structure": {"cell": {"a": 4.482, "c": 11.177}, "sites": [["La", "2d", "1/3", "2/3", 0.1494], ["Si", "1a", 0, 0, 0], ["At", "2d", "1/3", "2/3", 0.6548]], "relaxed_in": "r²SCAN+rVV10", "starting_structure": "a guess, made by putting other elements into another crystal's structure, with its cell estimated from like compounds, by learned potentials and a fit to DFT's volumes"}, "values": {"refractive_index_at_long_wavelengths": 3.5, "electronic_permittivity": 12.2, "refractive_index_at_589_nm": 2.51, "refractive_index_at_589_nm_by_polarisation": {"across c": 2.35, "along c": 2.85}, "birefringence_at_long_wavelengths": 0.811, "birefringence_at_589_nm": 0.499, "abbe_number": null, "onset_of_direct_absorption_at_1_per_μm_eV": 0.68, "onset_above_band_gap_eV": 0.12, "onset_of_direct_absorption_at_10_per_μm_eV": 0.74, "direct_absorption_at_589_nm_per_μm": 28, "efficiency_of_an_ideal_solar_cell_0.5_μm_thick_by_direct_absorption_percent": 16.8}, "ground_state": {"method": "r²SCAN+rVV10", "program": "dft", "energy_above_hull_meV_per_atom": 7, "magnetic_order": "none"}, "notes_on_the_results": {"notes": ["Spin–orbit coupling takes much of HSE06's gap, so this spectrum, which lacks it, may be far from the real one.", "Every transition is moved up by 0.19 eV, which makes the least direct gap 0.68 eV, as in HSE06. The band gap in HSE06 is 0.57 eV, and without phonons nothing is absorbed between the two.", "The transition across r²SCAN+rVV10's least direct gap, at M, is weak: its Kane energy 2|p|²/m is 0.79 eV, as a mean over polarisations (1.2 across c and 0.00 along c). No transition at that point up to 3.0 eV higher has a mean Kane energy of 1 eV. But absorption is strong just above that gap, so the transition across the least direct gap doesn't describe the edge.", "Some polarisation reaches 1 per μm at 0.68 eV, and at 0.92 eV all of them do, a spread of 0.24 eV. By axis, it is first reached at 0.68 eV across c and 0.92 eV along c.", "Up to 8 eV, the mean ε₂, smoothed by 0.1 eV, has peaks of 11 at 0.8 eV, 7.6 at 4.9 eV and 9.3 at 6.1 eV.", "Light of 589 nm lies above the direct gap, so the index there is the real part of a complex one, which we haven't tested and which can change fast with the wavelength. The mean index rises by 0.1160 from 656 to 486 nm, for an Abbe number of 12.5, which doesn't count, since the crystal absorbs at or near those wavelengths.", "Sunlight (AM1.5G) offers 64.0 mA/cm² above the band gap of 0.57 eV, of which a film 500 nm thick on a mirror, with no reflection at its front, absorbs 61.0 by direct transitions. With only the radiative loss of a perfect absorber with that gap, a film's efficiency would be 16.8%.", "Spin–orbit coupling, which is left out, narrows the least direct gap by 0.06 eV, and may move the onsets by as much. A solar cell's efficiency could be far from this one.", "Spin–orbit coupling may invert these bands, which would make this spectrum's edge false.", "The remaining notes are on the crystal's structure and ground state.", "In r²SCAN+rVV10, a gap as narrow as this crystal's is often half the real one, or less."]}, "run_times": {"this_property": ["HSE06 single point (5 atoms, 72 k-points): 27 s on 16 vCPUs (Intel Xeon).", "r²SCAN+rVV10 single point with independent-particle optics, 2 runs (5 atoms, 243 k-points): 14 s (1 k-point for the optics, 32 empty bands) and 3.3 min (58 empty bands, k·p interpolation between the k-points) on 4 vCPUs (AMD EPYC).", "Together these used 21 vCPU-minutes."]}}